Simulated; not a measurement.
{"subject": "Diffusion of one Mo adatom on Cu(111)", "series": ["Adatoms on Cu(111), in which the adatom changes", "Mo adatoms on metals' close-packed faces, in which the substrate's metal changes"], "substrate": "The cell has Cu₆₄ and one adatom, in 10.07 × 10.07 Å at 60°, and is 21.7 Å high. It was cut from the fcc crystal (a = 3.561 Å in r²SCAN+rVV10), with close-packed rows along x, and its lowest 32 atoms are held. The clean slab was relaxed in each semilocal method, also from one random shake, which found nothing lower by over 0.02 eV. No other reconstruction was tried, whatever the real face does.", "method": {"r²SCAN+rVV10": "Plane-wave PAW in the DFT code, with a cutoff of 450 eV (the middle of a smooth one), 3 × 3 k-points centred on Γ, Gaussian smearing of 0.15 eV extrapolated to zero, and a dipole correction. Spin is collinear, with a free moment. Each site and saddle is converged to 0.03 eV/Å on DFT's own forces, and each saddle's DFT curvature along its path is negative or nearly zero, unless a doubt says otherwise. Forces had an SCF tolerance of 1e-6 eV an atom, which is looser than the default. Each energy had the default, and the program's search for lower electronic states.", "PBEsol": "Converged in the same way at its own lattice constant (+0.1%), with a cutoff of 420 eV. Its points began at r²SCAN+rVV10's, and it had no search of its own for other sites or paths.", "RPBE": "Converged in the same way at its own lattice constant (+3.2%), with a cutoff of 420 eV. Its points began at r²SCAN+rVV10's, and it had no search of its own for other sites or paths.", "search": "The learned potential PET-MAD-S v1.6.0 and then PET-OMat-S v1.0.0, corrected to this case's 14 r²SCAN+rVV10 points, proposed the structures. From 6 unlike places it found 2 sites and traced 1 path between sites, and 6 exchanges with one surface atom, of which DFT followed the lowest if it came within about 0.6 eV of the hops. Every energy here is DFT's, but which sites a saddle joins, and the stability of each point in other directions, rest on that corrected potential. An exchange that DFT didn't follow can still end far below the adatom's lowest site.", "left_out": "The energies have no zero-point or thermal part, and no spin–orbit coupling. The cell is neutral, and the surface has no defects but those named."}, "known_errors": ["Against 87 measured barriers on flat faces, mostly of metals, r²SCAN+rVV10's median error is 26% (0.08 eV), more often too high than too low, which misses our mark of 20%. Between cases that share an adatom or a substrate and differ by over 0.1 eV, it has the right order in 169 of 186 pairs, with a mean error of 47% of the mean difference. The measurements have errors too, and those of different laboratories sometimes differ severalfold. On the 67 that all three have, the median errors are 25% in r²SCAN+rVV10, 26% in PBEsol and 19% in RPBE.", "Against 26 measured adsorption energies of metal atoms, nearly all on metals, r²SCAN+rVV10's median error is 26% (0.53 eV; always guessing the measured median gives 15%), and it binds too strongly in 21. That misses our mark of 10%.", "A harder search from other starts, begun on another potential, was made for 24 random cases of this sort. It changed none of 31 barriers by over 0.03 eV, and 2 more had a value in only one of the searches. Rearranged structures are only met by chance, and it met one over 0.1 eV below the usual search's lowest in 1 of those cases. In one its lowest site was 1.6 eV (20%) higher.", "In 15 random cases on flat metals, two more layers with a finer k-mesh and more vacuum changed barriers by a mean of 0.01 eV (2% of their mean size) and at most 0.03 eV, and adsorption energies by a mean of 0.04 eV (1% or less of their mean size) and at most 0.14 eV. In 1 case the larger cell gave no barrier. In one more the two cells' lowest sites were unlike structures, 2.8 eV apart.", "In 11 random cases on flat metals, a wider cell changed barriers by a mean of 0.01 eV (3% of their mean size) and at most 0.07 eV, and adsorption energies by a mean of 0.04 eV (1% of their mean size) and at most 0.11 eV. In one more the two cells' lowest sites were unlike structures, 1.1 eV apart."], "meanings": "An adsorption energy is from the clean slab and the free atom, and is negative where the atom binds. A barrier for hopping is the highest saddle on the lowest route that was found from the adatom's lowest site to a copy of it, less that site's energy. A structure counts as rearranged, and not as a site, if an atom of the slab has left its place, or if the adatom lies over 2 Å below where it would touch the slab from above (by covalent radii).", "energies_eV": {"barrier for hopping, in the easiest direction": {"r²SCAN+rVV10": 0.021, "PBEsol": 0.021, "RPBE": 0.019}, "adsorption energy": {"r²SCAN+rVV10": -2.536, "PBEsol": -2.866, "RPBE": -2.032}}, "agreement_between_methods": ["The barrier for hopping spans 0.002 eV among these 3 methods, or 10% of their mean size.", "The adsorption energy spans 0.834 eV among these 3 methods, or 34% of their mean size.", "They agree on the sign of each energy that more than one of them gives."], "rates_per_second": {"about": "At 25, 100, 250 and 400 °C, for crossing one copy of that saddle from the site that its barrier counts from, by transition-state theory with no tunnelling or recrossing. Every method takes r²SCAN+rVV10's prefactors, which treat the adatom alone, on a held slab, as a quantum harmonic oscillator. The prefactors haven't been checked against measurements, and an error of 0.1 eV in a barrier changes a rate 49-fold at 25 °C and 5.6-fold at 400 °C.", "hopping, in the easiest direction": {"prefactor": "1.2e12, 1.2e12, 1.2e12, 1.2e12 (from vibrations of 1.4, 1.8 and 4.1 THz at the site, and 2.1 and 4.1 THz across the saddle)", "note": "The barrier is under 3 kT from 25 °C in r²SCAN+rVV10, PBEsol and RPBE. The motion is then no longer by separate hops, and the rate is only a scale.", "r²SCAN+rVV10": "5.2e11, 6.1e11, 7.3e11, 8.1e11", "PBEsol": "5.2e11, 6.1e11, 7.3e11, 8.1e11", "RPBE": "5.6e11, 6.5e11, 7.7e11, 8.4e11", "fastest_over_slowest": "1.1, 1.1, 1, 1"}}, "routes_in_r²SCAN+rVV10": {"barrier for hopping, in the easiest direction": "Routes of this height span the whole plane. On the corrected potential one of them has 2 moves, of 1.4 and 1.5 Å, and advances by (-1.3, 2.2) Å."}, "sites_and_saddles_in_r²SCAN+rVV10": {"lowest site": {"place": "an fcc hollow (above no atom of the second layer)", "nearest_neighbours_A": "2 Cu at 2.57, 1 Cu at 2.63", "height_over_the_clean_slab's_outermost_atom_A": 2.09, "most_displaced_atom_of_the_slab": "Cu, by 0.06 Å", "adatom's_Bader_charge_e": 0.4, "adatom's_Hirshfeld_moment_muB": 4.28, "cell's_moment_muB": 4.99, "change_in_the_work_function_eV": -0.85, "atoms_around_the_adatom_A": "Mo 0.00 0.00 0.00; Cu 1.17 -0.81 -2.13; Cu -0.12 1.43 -2.13; Cu -1.39 -0.80 -2.09; Cu 2.38 1.38 -2.04; Cu -0.12 -2.95 -2.05; Cu -2.63 1.39 -2.05"}, "saddle of the hop": {"energy_over_the_lowest_site_eV": 0.021, "place": "a bridge", "nearest_neighbours_A": "2 Cu at 2.53, 1 Cu at 2.85, 1 Cu at 3.02", "height_over_the_clean_slab's_outermost_atom_A": 2.08, "most_displaced_atom_of_the_slab": "Cu, by 0.10 Å", "adatom's_Bader_charge_e": 0.4, "adatom's_Hirshfeld_moment_muB": 4.28, "cell's_moment_muB": 4.98, "change_in_the_work_function_eV": -0.84, "adatom's_rough_share_of_the_motion_along_the_path": 0.97, "atoms_around_the_adatom_A": "Mo 0.00 0.00 0.00; Cu -0.76 1.08 -2.16; Cu 0.56 -1.21 -2.15; Cu 1.75 1.01 -2.01; Cu -1.95 -1.13 -2.01; Cu 0.53 3.21 -2.06; Cu 3.05 -1.16 -2.06; Cu -3.25 1.03 -2.06; Cu -0.73 -3.34 -2.06; Cu 0.53 0.30 -4.14"}, "other site 1": {"energy_over_the_lowest_site_eV": 0.011, "place": "an hcp hollow (above an atom of the second layer)", "nearest_neighbours_A": "3 Cu at 2.59", "height_over_the_clean_slab's_outermost_atom_A": 2.1, "most_displaced_atom_of_the_slab": "Cu, by 0.04 Å", "adatom's_Bader_charge_e": 0.41, "adatom's_Hirshfeld_moment_muB": 4.29, "cell's_moment_muB": 4.99, "change_in_the_work_function_eV": -0.86, "atoms_around_the_adatom_A": "Mo 0.00 0.00 0.00; Cu 0.00 -1.48 -2.12; Cu 1.29 0.74 -2.12; Cu -1.29 0.74 -2.12; Cu 2.50 -1.44 -2.06; Cu -2.51 -1.44 -2.06; Cu 0.00 2.89 -2.06; Cu 0.00 0.00 -4.15"}}, "clean_surface": {"work_function_eV": {"r²SCAN+rVV10": 4.93, "PBEsol": 4.93, "RPBE": 4.6}, "top_layer's_d_band_centre_from_the_Fermi_level_eV": {"r²SCAN+rVV10": {"Cu": -2.63}}}, "free_atom": {"moment_muB": {"r²SCAN+rVV10": 6.0, "PBEsol": 6.0, "RPBE": 6.0}}, "run_times": ["r²SCAN+rVV10 relaxation of a bulk metal in the DFT code (1 atoms): 8 s on 8 vCPUs (AMD EPYC).", "r²SCAN+rVV10 relaxation of a clean slab (64 atoms): 268 s on 16 vCPUs (AMD EPYC).", "search for sites and paths on the learned potential PET-MAD-S v1.6.0 (65 atoms): 241 s on 8 vCPUs (AMD EPYC).", "r²SCAN+rVV10 single points that steer the search in the DFT code, 5 runs (65 atoms): 79 to 113 s each on 16 vCPUs (AMD EPYC).", "search for sites and paths on the learned potential PET-OMat-S v1.0.0, corrected to the DFT points so far, 5 runs (65 atoms): 43 to 266 s each on 8 vCPUs (AMD EPYC, Intel Xeon).", "r²SCAN+rVV10 points that settle a minimum, and its search for lower states, in the DFT code, 3 runs (65 atoms): 184 to 191 s each on 16 vCPUs (AMD EPYC).", "r²SCAN+rVV10 points that settle a saddle, and its search for lower states, in the DFT code (65 atoms): 271 s on 16 vCPUs (AMD EPYC).", "r²SCAN+rVV10 single point of a clean slab, with the search for lower states, in the DFT code (64 atoms): 239 s on 16 vCPUs (AMD EPYC).", "r²SCAN+rVV10 states of a free atom in the DFT code (1 atoms): 25 s on 8 vCPUs (AMD EPYC).", "r²SCAN+rVV10 single points for the adatom's vibrations in the DFT code, 2 runs (65 atoms): 263 s each on 16 vCPUs (AMD EPYC).", "PBEsol relaxation of a bulk metal in the DFT code (1 atoms): 7 s on 8 vCPUs (AMD EPYC).", "PBEsol relaxation of a clean slab, 2 runs (64 atoms): 11 to 136 s each on 16 vCPUs (AMD EPYC).", "PBEsol single point of a clean slab, with the search for lower states, in the DFT code (64 atoms): 141 s on 16 vCPUs (AMD EPYC).", "PBEsol states of a free atom in the DFT code (1 atoms): 10 s on 8 vCPUs (AMD EPYC).", "PBEsol points that settle a minimum, and its search for lower states, in the DFT code, 2 runs (65 atoms): 170 to 172 s each on 16 vCPUs (AMD EPYC).", "PBEsol points that settle a saddle, and its search for lower states, in the DFT code (65 atoms): 308 s on 16 vCPUs (AMD EPYC).", "RPBE relaxation of a bulk metal in the DFT code (1 atoms): 6 s on 8 vCPUs (AMD EPYC).", "RPBE relaxation of a clean slab, 2 runs (64 atoms): 14 to 157 s each on 16 vCPUs (AMD EPYC).", "RPBE single point of a clean slab, with the search for lower states, in the DFT code (64 atoms): 157 s on 16 vCPUs (AMD EPYC).", "RPBE states of a free atom in the DFT code (1 atoms): 9 s on 8 vCPUs (AMD EPYC).", "RPBE points that settle a minimum, and its search for lower states, in the DFT code, 2 runs (65 atoms): 168 to 239 s each on 16 vCPUs (AMD EPYC).", "RPBE points that settle a saddle, and its search for lower states, in the DFT code (65 atoms): 239 s on 16 vCPUs (AMD EPYC)."]}